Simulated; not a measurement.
{"formula": "Co3CdN", "space_group": "Pm-3m", "property": "plasma frequency and Fermi velocity", "method": {"name": "r²SCAN", "program": "The DFT code and BoltzTraP2 26.3.1", "known_error": "In our tests on 28 metals, its plasma frequencies missed the measured ones by 13% in the median and were mostly too high, most of all in the magnets Fe and FeSn, at 1.7 and 2.6 times the measured."}, "notes": ["BoltzTraP2 interpolated the bands from 330 irreducible k-points. The sums over the Fermi surface are at 300 K, without spin–orbit coupling. The plasma frequency is Drude's, unscreened. All electrons are taken to have one mean free path λ, which isn't calculated. Correlations that make electrons heavier are left out.", "These are the figures of the magnetic order that is given, and can change much with that order.", "The remaining notes are on the crystal's structure and ground state.", "r²SCAN can give a metal moments that are too large, or that the real one lacks, and can choose the wrong order.", "r²SCAN puts the magnetic metals Cr, Fe and Co too low in energy beside many of their compounds, so this crystal's energy above the hull may be too high."], "values": {"plasma_frequency_eV": 3.35, "rms_fermi_velocity_1e5_m_per_s": 2.95, "resistivity_times_mean_free_path_1e-16_ohm_m2": 14.3, "spin_polarisation_of_current_percent": 18}, "structure": {"cell": {"a": 3.822}, "sites": [["Co", "3c", 0, 0.5, 0.5], ["Cd", "1a", 0, 0, 0], ["N", "1b", 0.5, 0.5, 0.5]], "relaxed_in": "r²SCAN", "starting_structure": "a measured one from the Crystallography Open Database"}, "ground_state": {"method": "r²SCAN", "program": "dft", "energy_above_hull_meV_per_atom": 77, "magnetic_order": "ferromagnetic"}, "notes_on_the_results": {"notes": ["The mean plasma frequency is 2.57 eV for the majority spin and 2.15 eV for the minority spin, which add in squares. In these sums the two spins have 0.14 and 0.41 states per eV and atom, with root-mean-square velocities of 4.41 and 2.20 × 10⁵ m/s. With one relaxation time, the current's spin polarisation is 18%, in favour of the majority spin."]}, "run_times": {"this_property": ["r²SCAN single point with band energies, 5 runs (5 atoms, 1,458 k-points, spin-polarised): from 12 s (bands at 60 k-points) to 21 s (bands at 320 k-points) on 4 vCPUs (AMD EPYC), summing to 86 s.", "BoltzTraP2, band interpolation and Boltzmann transport, 3 runs (5 atoms, 8 bands): from 8 s (60 irreducible k-points) to 8 s (330 irreducible k-points) on 4 vCPUs (AMD EPYC), summing to 24 s.", "Together these used 7.3 vCPU-minutes."]}}